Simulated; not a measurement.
{"material": "amorphous SiO₂/largely crystalline HfO₂ with an oxide layer of 50% Ca and 50% Mg, at 10.9×10¹⁴ cations/cm²", "family": "thinner and thicker dipole layers between amorphous silica and largely crystalline hafnia", "design": {"dopant": "Ca", "codopant": "Mg", "share": 50, "cations": 12}, "added_cations_1e14_per_cm2": {"Ca": 5.44, "Mg": 5.44}, "method": "Learned potentials made this structure. NEP89 quenched the two films, and PET-MAD relaxed them, and then, with every mass set to 25 u, melted the middle of the stack at 5000 K, held it at 3200 K for 4.5 ps, cooled it to 1400 K in 9 ps and then to 100 K, and relaxed it. r²SCAN at 500 eV (PAW, Γ point, dipole correction) then relaxed it for up to 12 steps, towards 0.12 eV/Å. Atoms tagged 0 stayed where the potentials put them, and those tagged 2 moved as one body. The undoped stacks' and crystalline oxides' values were calculated beforehand in the DFT code, with the same PAW files. A threshold shift is the vacuum step of a blank, which is the same stack with a layer of HfO₂, less this stack's. The blank's layer has as many cations as this one. What HSE06 adds to the blank is taken from a blank with eight. No cell was tested for whether bonds still join the silica to the hafnia.", "check_against_measurements": "At this dose the method failed its check. With La, Al and Y, mean shifts from the blank were 0.37 V off, where predicting no shift gives 0.29, though the three came out in the measured order. From the stack with no layer, which wasn't the check's zero, they were 0.20 V off. The measured values were interpolated or scaled from other doses, and the other elements and quantities are unchecked at this one. No measured shift was compared for Ca. Measured with Mg alone, in other stacks: −0.2 V (Ritzenthaler et al., ICICDT 2015) and −0.5 V (Sato et al., VLSI Symposium 2008), both at unknown doses.", "limits": "There is no silicon channel, gate metal or fixed charge, and the layer was put at the interface by hand. The potentials have no explicit long-range electrostatics. PET-MAD's energies favour large dipoles more than r²SCAN's do, so it probably exaggerates differences between layers. The slab's free faces can set its gap. The melt's height is fixed by an assumed volume for each oxide, which the added thickness mostly repeats.", "note": "This is one small glass. Its step scatters from glass to glass by 0.6 to 1.2 V, depending on the layer, so only the mean of many is a prediction. A state's shares are as the DFT code divides it among the atoms, and another division would give other shares.", "zero_of_the_shifts": "The blank only adds HfO₂ to HfO₂, which should shift nothing, yet its vacuum step lies 0.41 ± 0.05 V from that of the stack with no layer, for an unknown cause. So the zero of these shifts is unsure by about that much, and those from the blank were mostly more negative than the measured ones.", "threshold_shift_of_all_cells_V": {"mean": -1.0, "standard_error": 0.08, "cells": 127, "mean_from_the_stack_with_no_layer": -0.579}, "r2SCAN": {"vacuum_step_hafnia_less_silica_eV": -0.469, "slab_gap_eV": 4.207, "highest_filled_state_shares": {"Si": 0.0, "O": 0.94, "Hf": 0.04, "Mg": 0.0, "Ca": 0.02}, "lowest_empty_state_shares": {"Si": 0.09, "O": 0.59, "Hf": 0.05, "Mg": 0.08, "Ca": 0.19}, "threshold_shift_V": -0.577, "largest_force_left_eV_per_angstrom": 0.111, "dopants": {"Ca": {"effective_coordination_number": 4.21, "oxygen_bond_angstrom": 2.289, "share_of_its_oxygens_on_Si": 0.74, "share_of_its_oxygens_on_Hf": 0.26}, "Mg": {"effective_coordination_number": 3.96, "oxygen_bond_angstrom": 2.011, "share_of_its_oxygens_on_Si": 0.74, "share_of_its_oxygens_on_Hf": 0.32}}, "Si_O_Si_bridges": 39, "oxygens_on_one_Si": 18, "O_O_bonds": 0}, "structure_from_the_learned_potentials": {"cell_angstrom": [10.5, 10.5, 29.0], "elements": "Si O O Si Si Si Si O O Si Si O Si O O O O O O Si O O Si O O O O Si O Si O Si O O O O O O Si O O O Si O Si O Si Si O Si O Si Si O O Si O O O O O O O Si O Si O O O O O O O O O Hf Hf Hf O O O Hf O Hf O Hf O Hf Hf Hf O O O Hf O O Hf Hf O O Hf Hf O O O Hf O O Hf O O Hf O O O O O Hf Hf O O Hf O O Hf O O Hf Hf O O O O O O O O O O O Hf O O O O O O O O O O Mg O Ca Mg O Mg O Ca Mg Ca Ca Ca O O Ca Mg Mg", "tags": "000110000011010101110110011001011111011101001111100011011110010010101010121212222212222122112112112121211122111211212122112212222111211211211122111111111111111111111111", "positions_angstrom": [[0.76, 0.581, 5.785], [4.452, 4.374, 7.951], [8.65, 3.185, 6.674], [2.602, 4.418, 11.882], [8.844, 3.85, 10.223], [4.683, 7.5, 6.485], [5.706, 1.906, 5.878], [0.191, 9.733, 6.492], [2.17, 0.05, 5.133], [8.631, 1.666, 6.085], [6.354, 7.133, 10.481], [4.712, 7.345, 10.263], [9.533, 9.768, 7.634], [3.237, 7.578, 13.791], [4.379, 6.017, 5.872], [9.16, 2.272, 10.496], [1.183, 1.844, 6.71], [3.463, 1.079, 12.174], [6.613, 6.111, 11.689], [8.025, 0.741, 14.018], [5.341, 3.475, 5.613], [5.926, 0.32, 9.537], [6.416, 5.031, 14.847], [3.704, 10.429, 7.388], [3.813, 7.754, 7.84], [7.112, 8.543, 10.863], [9.436, 4.889, 11.341], [9.352, 4.511, 7.278], [2.787, 3.875, 5.974], [3.64, 6.021, 14.065], [4.206, 8.718, 5.494], [2.614, 1.812, 13.355], [10.368, 9.624, 9.034], [6.154, 3.886, 13.722], [6.606, 0.906, 14.854], [7.74, 0.195, 12.427], [7.197, 1.58, 5.335], [7.838, 5.715, 14.705], [3.196, 4.386, 9.019], [7.237, 3.827, 10.158], [8.646, 0.603, 7.328], [1.46, 5.535, 11.69], [1.56, 3.396, 6.922], [2.054, 3.38, 8.467], [3.373, 7.364, 9.327], [3.825, 5.106, 12.698], [10.434, 6.144, 11.61], [4.721, 0.932, 11.049], [2.265, 8.406, 9.946], [7.62, 7.162, 7.633], [9.89, 1.242, 5.092], [4.726, 0.668, 8.418], [6.696, 9.43, 12.156], [5.704, 2.136, 11.453], [8.622, 8.436, 7.63], [0.606, 8.732, 10.188], [7.054, 6.73, 9.079], [3.737, 1.09, 9.684], [3.466, 3.95, 10.559], [9.582, 4.357, 8.874], [0.354, 4.46, 6.643], [10.431, 7.256, 10.391], [4.675, 0.869, 5.158], [4.265, 4.461, 6.327], [0.637, 9.626, 11.506], [3.661, 10.243, 5.762], [2.674, 5.914, 9.166], [8.454, 5.859, 7.049], [9.968, 6.822, 12.987], [5.608, 1.663, 7.495], [8.983, 2.019, 13.903], [6.298, 7.531, 6.746], [9.764, 5.075, 20.134], [6.516, 1.558, 23.906], [7.616, 8.76, 19.601], [5.078, 1.557, 22.38], [6.132, 1.631, 18.822], [10.333, 5.052, 22.376], [6.19, 10.306, 22.093], [8.961, 5.051, 23.844], [3.664, 6.812, 21.901], [10.328, 1.556, 22.377], [7.204, 3.553, 18.771], [5.076, 8.558, 22.386], [3.662, 10.31, 21.898], [7.663, 10.305, 23.478], [8.922, 3.297, 21.893], [3.32, 6.747, 19.746], [7.666, 6.804, 23.478], [7.667, 3.302, 23.476], [1.001, 8.48, 16.253], [2.331, 8.56, 19.837], [3.705, 8.562, 23.858], [0.717, 5.1, 18.391], [9.977, 3.21, 18.259], [8.916, 6.807, 21.893], [3.457, 10.3, 19.71], [8.817, 10.41, 19.653], [1.264, 8.557, 23.905], [7.137, 6.388, 18.819], [2.413, 6.807, 23.482], [8.813, 3.153, 19.85], [6.199, 3.305, 22.085], [10.141, 1.527, 20.177], [6.423, 8.621, 16.661], [3.354, 3.33, 19.759], [0.95, 3.304, 22.085], [6.522, 5.053, 23.906], [0.945, 1.564, 18.313], [0.794, 1.968, 16.311], [4.664, 6.721, 18.134], [2.415, 3.304, 23.479], [4.799, 5.004, 20.141], [2.322, 1.584, 19.89], [0.942, 6.806, 22.092], [4.79, 8.444, 20.246], [0.94, 10.308, 22.092], [8.815, 7.016, 19.768], [2.411, 10.308, 23.482], [8.957, 8.556, 23.848], [6.165, 4.329, 16.291], [5.969, 8.291, 18.541], [3.706, 1.557, 23.854], [3.671, 3.303, 21.897], [5.802, 4.942, 18.248], [6.191, 6.807, 22.094], [1.27, 5.054, 23.905], [10.327, 8.557, 22.378], [5.082, 5.054, 22.381], [9.999, 6.909, 18.215], [10.169, 10.322, 18.107], [10.083, 8.642, 20.202], [8.913, 10.307, 21.891], [2.17, 5.02, 20.049], [4.742, 3.113, 18.238], [6.517, 8.556, 23.908], [2.101, 3.449, 18.058], [7.559, 1.492, 20.262], [1.264, 1.56, 23.907], [4.789, 1.571, 20.325], [0.956, 8.564, 18.222], [1.993, 6.69, 18.17], [3.71, 5.055, 23.85], [8.956, 1.551, 23.851], [2.607, 5.257, 15.001], [2.192, 10.368, 18.059], [1.509, 0.678, 13.634], [6.764, 8.459, 13.425], [7.672, 0.635, 17.932], [8.801, 10.11, 14.89], [3.434, 2.347, 14.637], [5.376, 2.395, 14.636], [1.905, 3.116, 12.588], [9.393, 3.277, 15.957], [7.509, 10.135, 16.324], [5.086, 10.308, 18.448], [7.946, 6.822, 13.13], [5.169, 9.988, 11.886], [2.674, 9.331, 12.368], [2.061, 3.57, 15.999], [5.177, 8.396, 14.935], [0.695, 6.634, 15.108], [10.278, 1.203, 12.07], [5.169, 6.143, 14.69], [0.41, 4.836, 16.399], [0.44, 10.449, 15.487], [6.035, 4.143, 11.739], [7.203, 1.795, 10.181]]}, "structure_after_r2SCAN": {"cell_angstrom": [10.5, 10.5, 29.0], "elements": "Si O O Si Si Si Si O O Si Si O Si O O O O O O Si O O Si O O O O Si O Si O Si O O O O O O Si O O O Si O Si O Si Si O Si O Si Si O O Si O O O O O O O Si O Si O O O O O O O O O Hf Hf Hf O O O Hf O Hf O Hf O Hf Hf Hf O O O Hf O O Hf Hf O O Hf Hf O O O Hf O O Hf O O Hf O O O O O Hf Hf O O Hf O O Hf O O Hf Hf O O O O O O O O O O O Hf O O O O O O O O O O Mg O Ca Mg O Mg O Ca Mg Ca Ca Ca O O Ca Mg Mg", "tags": "000110000011010101110110011001011111011101001111100011011110010010101010121212222212222122112112112121211122111211212122112212222111211211211122111111111111111111111111", "positions_angstrom": [[0.76, 0.581, 5.785], [4.452, 4.374, 7.951], [8.65, 3.185, 6.674], [2.523, 4.458, 11.852], [8.81, 3.807, 10.185], [4.683, 7.5, 6.485], [5.706, 1.906, 5.878], [0.191, 9.733, 6.492], [2.17, 0.05, 5.133], [8.631, 1.666, 6.085], [6.305, 7.103, 10.449], [4.661, 7.297, 10.253], [9.533, 9.768, 7.634], [3.062, 7.632, 13.797], [4.379, 6.017, 5.872], [9.144, 2.232, 10.43], [1.183, 1.844, 6.71], [3.42, 1.128, 12.184], [6.573, 6.078, 11.65], [7.835, 0.856, 13.881], [5.341, 3.475, 5.613], [5.913, 0.259, 9.493], [6.218, 5.039, 14.75], [3.704, 10.429, 7.388], [3.813, 7.754, 7.84], [7.032, 8.53, 10.806], [9.352, 4.846, 11.326], [9.352, 4.511, 7.278], [2.787, 3.875, 5.974], [3.494, 6.081, 14.071], [4.206, 8.718, 5.494], [2.528, 1.851, 13.335], [10.353, 9.637, 9.034], [5.942, 3.91, 13.628], [6.434, 1.004, 14.738], [7.595, 0.225, 12.301], [7.197, 1.58, 5.335], [7.687, 5.637, 14.675], [3.188, 4.392, 9.012], [7.211, 3.773, 10.092], [8.646, 0.603, 7.328], [1.357, 5.534, 11.606], [1.56, 3.396, 6.922], [2.054, 3.38, 8.467], [3.334, 7.349, 9.309], [3.672, 5.208, 12.693], [10.328, 6.123, 11.556], [4.653, 0.949, 11.056], [2.207, 8.373, 9.931], [7.62, 7.162, 7.633], [9.89, 1.242, 5.092], [4.726, 0.668, 8.418], [6.6, 9.421, 12.082], [5.674, 2.124, 11.388], [8.622, 8.436, 7.63], [0.548, 8.698, 10.174], [7.031, 6.706, 9.061], [3.717, 1.095, 9.669], [3.445, 3.988, 10.562], [9.582, 4.357, 8.874], [0.354, 4.46, 6.643], [10.332, 7.238, 10.336], [4.675, 0.869, 5.158], [4.265, 4.461, 6.327], [0.558, 9.574, 11.503], [3.661, 10.243, 5.762], [2.629, 5.908, 9.107], [8.454, 5.859, 7.049], [9.854, 6.798, 12.932], [5.608, 1.663, 7.495], [8.775, 2.137, 13.689], [6.298, 7.531, 6.746], [9.338, 5.094, 19.976], [6.065, 1.585, 23.736], [7.19, 8.785, 19.463], [4.627, 1.584, 22.211], [5.715, 1.671, 18.675], [9.882, 5.079, 22.206], [5.739, 10.333, 21.924], [8.51, 5.078, 23.675], [3.213, 6.839, 21.731], [9.877, 1.584, 22.208], [6.738, 3.611, 18.698], [4.624, 8.585, 22.216], [3.211, 10.337, 21.728], [7.212, 10.332, 23.309], [8.471, 3.324, 21.723], [2.913, 6.79, 19.575], [7.215, 6.832, 23.309], [7.215, 3.329, 23.307], [0.603, 8.497, 16.154], [1.906, 8.6, 19.678], [3.253, 8.589, 23.688], [0.317, 5.133, 18.254], [9.53, 3.265, 18.058], [8.465, 6.834, 21.724], [3.028, 10.334, 19.535], [8.379, 10.445, 19.5], [0.813, 8.584, 23.736], [6.719, 6.422, 18.64], [1.962, 6.834, 23.313], [8.386, 3.186, 19.675], [5.748, 3.332, 21.915], [9.704, 1.563, 19.996], [6.193, 8.723, 16.544], [2.936, 3.35, 19.605], [0.498, 3.332, 21.916], [6.07, 5.08, 23.736], [0.514, 1.605, 18.168], [0.466, 2.031, 16.164], [4.264, 6.768, 17.942], [1.964, 3.332, 23.31], [4.374, 5.038, 19.954], [1.881, 1.605, 19.74], [0.491, 6.834, 21.923], [4.366, 8.469, 20.068], [0.489, 10.335, 21.922], [8.384, 7.036, 19.605], [1.96, 10.335, 23.312], [8.505, 8.584, 23.679], [5.865, 4.249, 16.139], [5.572, 8.335, 18.37], [3.255, 1.584, 23.685], [3.22, 3.33, 21.727], [5.38, 4.982, 18.095], [5.74, 6.835, 21.925], [0.818, 5.081, 23.736], [9.876, 8.584, 22.208], [4.631, 5.081, 22.212], [9.58, 6.919, 18.065], [9.724, 10.344, 17.926], [9.651, 8.668, 20.03], [8.461, 10.334, 21.722], [1.751, 5.06, 19.896], [4.312, 3.149, 18.039], [6.065, 8.583, 23.739], [1.677, 3.464, 17.96], [7.118, 1.519, 20.125], [0.812, 1.587, 23.737], [4.344, 1.612, 20.149], [0.512, 8.586, 18.105], [1.585, 6.725, 18.017], [3.259, 5.083, 23.681], [8.505, 1.579, 23.682], [2.495, 5.29, 15.019], [1.758, 10.413, 17.883], [1.426, 0.701, 13.565], [6.691, 8.463, 13.359], [7.272, 0.711, 17.803], [8.654, 10.248, 14.743], [3.272, 2.375, 14.661], [5.214, 2.547, 14.817], [1.835, 3.15, 12.553], [9.12, 3.407, 15.712], [7.392, 10.171, 16.215], [4.667, 10.34, 18.286], [7.848, 6.801, 13.123], [5.058, 9.966, 11.84], [2.585, 9.369, 12.339], [1.803, 3.6, 15.932], [5.027, 8.515, 14.785], [0.574, 6.664, 15.017], [10.194, 1.169, 12.032], [5.045, 6.228, 14.648], [0.158, 4.875, 16.246], [0.291, 10.485, 15.391], [6.023, 4.096, 11.663], [7.186, 1.721, 10.179]]}, "run_times": ["melt and quench of 2 cells with the learned potential PET-MAD, 64 runs (168 atoms): 3,122 to 6,261 s each on 4 vCPUs (AMD EPYC, Intel Xeon).", "r²SCAN relaxation, 127 runs (168 atoms): 114 to 1,164 s each on 16 vCPUs (AMD EPYC, Intel Xeon).", "HSE06 single point, 4 runs (168 atoms): 612 to 856 s each on 16 vCPUs (AMD EPYC, Intel Xeon)."]}